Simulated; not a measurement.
{"formula": "LaYSn", "space_group": "I4/mmm", "property": "Mössbauer parameters", "of": {"nucleus": "119Sn"}, "method": {"name": "r²SCAN", "program": "dft", "known_error": "In our tests its isomer shifts missed 27 measured ones by 0.12 mm/s on average, and its splittings were typically a quarter off, and too large for tin(II)."}, "notes": ["The parameters are for atoms at rest. Velocities are for the γ ray of 23.87 keV. The splitting has the sign of eQVzz, for the excited level's tabulated quadrupole moment Q of −132 mb (Stone, IAEA, INDC(NDS)-0833, 2021).", "The hyperfine field rests on the calculated magnetic order, leaves out its orbital and dipolar parts, and isn't given as a value. At Sb in Pd₂MnSb it was 15% too large (Phys. Rev. C 13, OSTI 7362589).", "The isomer shift is against CaSnO₃ or SnO₂, from the density at the nucleus by a straight line that is fitted to the measured shifts of 27 sites. How well it ranks similar crystals hasn't been tested.", "Spin–orbit coupling is left out, which can move the gradients at and beside Sn. In our tests it moved some heavy elements' by next to nothing, and Bi's in Bi₂Se₃ by over half.", "The gradients are those of the magnetic state, whose order, uneven filling of the orbitals or slight distortion can give a site a gradient or an asymmetry that the structure's symmetry forbids.", "The remaining notes are on the crystal's structure and ground state.", "r²SCAN can give a metal moments that are too large, or that the real one lacks, and can choose the wrong order."], "structure": {"cell": {"a": 4.732, "c": 17.424}, "sites": [["La", "4e", 0, 0, 0.1782], ["Y", "4c", 0, 0.5, 0], ["Sn", "4e", 0, 0, 0.3722]], "relaxed_in": "r²SCAN", "starting_structure": "a calculated one from the Alexandria database"}, "values": {"sites": {"Sn": {"isomer_shift_mm_per_s": 1.78, "quadrupole_splitting_mm_per_s": 0.21, "Vzz_1e21_V_per_m2": -2.5, "asymmetry": 0, "Vzz_axis": "along c (towards a neighbouring La)", "contact_hyperfine_field_T": null}}}, "ground_state": {"method": "r²SCAN", "program": "dft", "energy_above_hull_meV_per_atom": 0, "magnetic_order": "ferromagnetic"}, "notes_on_the_results": {"notes": ["At Sn the calculation gives a contact hyperfine field of −7.9 T, counted as positive along the crystal's net spin moment.", "By Löwdin's projections, Sn's valence shell holds 1.38 s and 3.32 p electrons, of which the p orbital along the axis of Vzz holds 1.13 electrons, and the two across it 1.09 each on average. These counts move charge from anions to cations, so they compare only between sites with like neighbours, and to about 0.03 electron. In our tests an imbalance of under 0.2 electron followed the gradient poorly. In a few test crystals an s electron was worth about +3.6 mm/s of shift, and a p electron −0.4."]}, "run_times": {"this_property": ["r²SCAN single point with electric field gradients, 2 runs (6 atoms, spin-polarised): 23 s (1,125 k-points) and 46 s (2,304 k-points) on 16 vCPUs (AMD EPYC).", "r²SCAN single point (6 atoms, 512 k-points, spin-polarised): 72 s on 4 vCPUs (AMD EPYC).", "Together these used 23 vCPU-minutes."]}}